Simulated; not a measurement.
{"formula": "C18H28FeN14O2Se2", "space_group": "P-1", "property": "orbital make-up of the electronic states", "method": {"name": "r²SCAN+rVV10, with Löwdin's projections of the states", "program": "our DFT code", "known_error": "In our tests on 61 crystals, our DFT code and VASP agreed within 0.05 eV on a centre and 1 point on a share nine times in ten, but another choice of orbitals often changes a share by 10 to 60% of itself, and typically moves a centre by 0.1 eV, or by 0.3 for an early metal's d and 0.7 for a metal's p."}, "notes": ["Our DFT code projects the states on free atoms' orbitals, made orthogonal by Löwdin's method, and our own script averages over energy, so counts and shares are approximate.", "A shell's centre is the mean energy of the middle 80% of its filled states, over all its element's atoms, and its marks are the means around their 10% and 90% points. Its count includes its share of the bonds, so a formally empty shell has one too.", "Energies are from the valence-band top, and states are counted down to −12 eV. A shell may have gaps between its marks, so its centre is a mean and needn't be a level. Weight in a distant band can pull a mark far out, and the centre too.", "The shares of the highest filled and the lowest empty state are means over any states that are degenerate with them. Those within 0.3 eV can differ, since a flatter band nearby can outweigh that state.", "The rest of the states lies in shells that aren't named, such as most elements' outer s, or in no orbital, as between the atoms. Most metals' empty p shells aren't projected on, so their neighbours' counts and shares take in part of that weight.", "These states are calculated without spin–orbit coupling, which would split Se 4p.", "The remaining notes are on the crystal's structure and ground state.", "The gap in r²SCAN+rVV10 is typically 20 to 30% too narrow, by our tests."], "caution": "Some of these results are doubtful; see the notes after them.", "structure": {"cell": {"a": 7.381, "b": 9.149, "c": 10.219, "alpha": 114.76, "beta": 91.77, "gamma": 96.06}, "sites": [["Fe", "1a", 0, 0, 0], ["C", "2i", 0.0758, 0.8258, 0.6904], ["C", "2i", 0.1502, 0.7047, 0.0013], ["C", "2i", 0.1571, 0.0793, 0.7696], ["C", "2i", 0.2648, 0.0824, 0.5398], ["C", "2i", 0.2983, 0.269, 0.1568], ["C", "2i", 0.3842, 0.049, 0.1409], ["C", "2i", 0.4082, 0.5038, 0.5322], ["C", "2i", 0.4259, 0.544, 0.6924], ["C", "2i", 0.4711, 0.0845, 0.5362], ["O", "2i", 0.0166, 0.5697, 0.3121], ["N", "2i", 0.0741, 0.8013, 0.9826], ["N", "2i", 0.0859, 0.9673, 0.8111], ["N", "2i", 0.1348, 0.8454, 0.5775], ["N", "2i", 0.1866, 0.0072, 0.6296], ["N", "2i", 0.2429, 0.1098, 0.1005], ["N", "2i", 0.4638, 0.2999, 0.2257], ["N", "2i", 0.4795, 0.8391, 0.7824], ["H", "2i", -0.0652, 0.4251, 0.7733], ["H", "2i", 0.0274, 0.7082, 0.6868], ["H", "2i", 0.0756, 0.6679, 0.3928], ["H", "2i", 0.1849, 0.2088, 0.8353], ["H", "2i", 0.1962, 0.0146, 0.4312], ["H", "2i", 0.2272, 0.2052, 0.5834], ["H", "2i", 0.2222, 0.3603, 0.1503], ["H", "2i", 0.2922, 0.5471, 0.735], ["H", "2i", 0.3211, 0.387, 0.4775], ["H", "2i", 0.3347, 0.5932, 0.5153], ["H", "2i", 0.3877, 0.922, 0.1128], ["H", "2i", 0.4636, 0.8509, 0.3533], ["H", "2i", 0.4832, 0.8446, 0.5232], ["H", "2i", 0.4948, 0.455, 0.7133], ["Se", "2i", 0.2889, 0.5745, 0.0357]], "relaxed_in": "r²SCAN+rVV10", "starting_structure": "a measured one from the Crystallography Open Database"}, "values": {"filled_shells": {"Fe 3d": {"electrons_per_atom": 6.6, "centre_eV": -0.97, "lower_mark_eV": -5.7, "upper_mark_eV": 0.0}, "C 2p": {"electrons_per_atom": 2.5, "centre_eV": -6.43, "lower_mark_eV": -9.9, "upper_mark_eV": -3.3}, "O 2p": {"electrons_per_atom": 5.0, "centre_eV": -5.11, "lower_mark_eV": -8.8, "upper_mark_eV": -2.9}, "N 2p": {"electrons_per_atom": 3.0, "centre_eV": -5.61, "lower_mark_eV": -9.4, "upper_mark_eV": -3.0}, "H 1s": {"electrons_per_atom": 0.6, "centre_eV": -7.1, "lower_mark_eV": -10.4, "upper_mark_eV": -4.5}, "Se 4p": {"electrons_per_atom": 4.3, "centre_eV": -2.37, "lower_mark_eV": -6.4, "upper_mark_eV": -0.8}}, "shares_within_0.3_eV_of_the_valence_band_top_percent": {"Fe 3d": 76, "Se 4p": 11, "C 2p": 8, "N 2p": 4, "the rest": 1}, "shares_within_0.3_eV_of_the_conduction_band_bottom_percent": {"N 2p": 43, "C 2p": 41, "H 1s": 4, "Fe 3d": 3, "Se 4p": 1, "the rest": 8}, "shares_of_the_highest_filled_state_percent": {"Fe 3d": 70, "Se 4p": 18, "C 2p": 6, "N 2p": 5, "the rest": 1}, "shares_of_the_lowest_empty_state_percent": {"N 2p": 41, "C 2p": 40, "H 1s": 6, "Fe 3d": 4, "Se 4p": 1, "the rest": 8}}, "ground_state": {"method": "r²SCAN+rVV10", "program": "our DFT code", "energy_above_hull_meV_per_atom": 198, "magnetic_order": "none"}, "notes_on_the_results": {"notes": ["What a shell has below the lowest energy that is counted, as in the 2s bands of N, O and F, is left out, so its count can be short. That limit may run through a band here, so the marks and centres of H 1s may depend on it.", "The remaining notes are on the crystal's structure and ground state.", "Its volume ends 10% smaller than in the measured structure from which it began. The calculation leaves out thermal and zero-point expansion.", "An atom of Fe has a shortest bond of 1.89 Å, against 2.14 in the starting structure. So it may have ended in a lower spin state than the real crystal's, and then the structure, moments and gap aren't the real one's."]}, "run_times": {"this_property": ["Our DFT code, r²SCAN+rVV10 single point with density of states (65 atoms, 36 k-points, 336-point k-mesh for the density of states): 3.3 min on 16 vCPUs (AMD EPYC)."]}}